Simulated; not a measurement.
{"formula": "LiClO4", "space_group": "Pnma", "property": "relaxed structure and ground state", "method": {"name": "PBE0", "program": "dft", "in_general": "The crystal is relaxed with density functional theory in a plane-wave PAW code, using PBE0, a hybrid functional with a quarter of exact exchange, with spin. DFT starts from a learned potential's guess (PET-MAD or PET-OMat) where that lies near the starting structure, and from the starting structure too where the guess goes far. A few collinear magnetic orders are tried wherever a moment survives, and the relaxation keeps the starting symmetry unless such an order lowers it. All this is at 0 K, for perfectly ordered crystals, without zero-point energy, spin–orbit coupling, a Hubbard U or long-range dispersion forces. Here r²SCAN relaxes each crystal first and searches its magnetic orders. PBE0 then relaxes it again on a coarser k-mesh, and its energy is corrected to the usual mesh by the change that r²SCAN shows between the two. In HSE06, where we tested it, that leaves an error of about 2 meV per atom in an insulator, and up to 20 in a metal. Where both functionals give a crystal no moments and a gap of over 0.15 eV, and r²SCAN shows that the coarser mesh displaces its structure, that is corrected in the same way."}, "values": {"volume_Å3_per_atom": 12.25, "density_g_per_cm3": 2.4, "formation_energy_eV_per_atom": -0.559, "band_gap_eV": 9.2, "least_direct_gap_eV": 9.21, "magnetic_order": "none"}, "structure": {"cell": {"a": 8.67, "b": 6.936, "c": 4.89}, "sites": [["Li", "4a", 0, 0, 0], ["Cl", "4c", 0.1812, 0.25, 0.4553], ["O", "4c", 0.1255, 0.25, 0.7309], ["O", "4c", 0.348, 0.25, 0.454], ["O", "8d", 0.129, 0.0802, 0.3178]], "relaxed_in": "PBE0", "starting_structure": "a measured one from the Crystallography Open Database", "before_relaxation": {"space_group": "Pnma", "cell": {"a": 8.657, "b": 6.913, "c": 4.832}, "sites": [["Li", "4a", 0, 0, 0], ["Cl", "4c", 0.1826, 0.25, 0.4581], ["O", "4c", 0.129, 0.25, 0.7395], ["O", "4c", 0.3499, 0.25, 0.4533], ["O", "8d", 0.1291, 0.0793, 0.3211]]}}, "measured": ["Measured at an unlisted temperature: a = 8.657 Å, b = 6.913 Å and c = 4.832 Å (Wickleder, Zeitschrift für anorganische und allgemeine Chemie 629, 1466, 2003; COD 1536552). The relaxed volume is 1.7% larger. In the measured cell, the relaxed fractional coordinates put every atom within 0.06 Å of its measured place."], "notes_on_the_results": {"notes": ["Relaxed LiClO₄: space group Pnma, 24 atoms in the primitive cell, 12.25 Å³ per atom, 2.40 g/cm³", "Neighbours: Li has 6 O (2 at 1.99, 2 at 2.19 and 2 at 2.43 Å) [LiO₆ octahedron, uneven bonds, angles 76 to 104°]. Cl has 4 O (3 at 1.43 and 1 at 1.45 Å). O1 has 1 Cl at 1.43 Å and 2 Li at 2.43 Å. O2 has 1 Cl at 1.45 Å and 2 Li at 2.19 Å. O3 has 1 Cl at 1.43 Å and 1 Li at 1.99 Å. The shortest Li–Li distance is 3.47 Å.", "Formation energy: −0.559 eV per atom, from bcc Li (space group Im-3m), Cl₂ molecules and O₂ molecules.", "Magnetism: no moments.", "r²SCAN had relaxed the crystal to 11.79 Å³ per atom.", "Band gap (PBE0): 9.20 eV, indirect, from a point near k = (0, 0.33, 0) to Γ. The least direct gap is 9.21 eV, at Γ. On this structure r²SCAN's gap is 7.13 eV, and its least direct gap is 7.14 eV. Here k is in the reciprocal axes of the conventional cell."]}, "run_times": {"this_calculation": ["The learned potential PET-MAD, first guess at the structure, which DFT may not use (24 atoms): 15 s on 4 vCPUs (AMD EPYC).", "r²SCAN single point, 2 runs (24 atoms): 9 s (18 k-points) and 18 s (36 k-points, spin-polarised) on 4 vCPUs.", "r²SCAN single point, 2 runs (24 atoms, 144 k-points): 7 to 14 s each on 16 vCPUs.", "r²SCAN relaxation (24 atoms, 36 k-points, 6 steps): 9 s on 16 vCPUs (AMD EPYC).", "PBE0 relaxation (24 atoms, 18 k-points, 9 steps): 63 s on 16 vCPUs (Intel Xeon).", "r²SCAN single point with band energies (24 atoms, 36 k-points, bands at 65 k-points): 9 s on 16 vCPUs (Intel Xeon).", "r²SCAN single point with band energies, 2 runs (24 atoms, 36 k-points): 12 s (bands at 6 k-points) and 16 s (bands at 16 k-points) on 4 vCPUs (Intel Xeon).", "PBE0 single point (24 atoms, 24 k-points): 18 s on 16 vCPUs (AMD EPYC).", "Together these used 37 vCPU-minutes."]}}